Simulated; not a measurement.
{"formula": "RbLi2PbF5", "space_group": "P4/mmm", "property": "effective masses", "method": {"name": "r²SCAN without spin–orbit coupling or phonons, as the bare bands' conductivity masses, averaged over each edge's carriers at 300 K", "program": "The DFT code and BoltzTraP2 26.3.1"}, "notes": ["A carrier's mass is the harmonic mean over directions.", "The distance to the next band is the least at one k-point, among the states within 0.1 eV of the edge.", "Spin–orbit coupling on its heavy atoms can change the masses markedly.", "Values are capped at 50 mₑ. A heavier mass is only rough, and the interpolation's noise can make it far too light.", "The remaining notes are on the crystal's structure and ground state.", "Without spin–orbit coupling, the gap in r²SCAN of a halide of Tl or Pb is typically about 10% too narrow.", "With spin–orbit coupling a gap in r²SCAN is usually too narrow, so it needn't be nearer the real one than the gap without."], "caution": "Some of these results are doubtful; see the notes after them.", "values": {"electron_mass_mₑ": 1.5, "electron_masses_by_direction_mₑ": {"in the ab plane": 1.0, "along c": 18}, "electron_density_of_states_mass_mₑ": 3.6, "effective_density_of_conduction_states_at_300_K_per_cm3": 1.7e+20, "conduction_bottom_at": "R", "distance_to_the_next_conduction_band_eV": 1.94, "hole_mass_mₑ": 4.3, "hole_masses_by_direction_mₑ": {"in the ab plane": 2.9, "along c": "over 50"}, "hole_density_of_states_mass_mₑ": 10, "effective_density_of_valence_states_at_300_K_per_cm3": 8.2e+20, "valence_top_at": "X", "distance_to_the_next_valence_band_eV": 1.28}, "structure": {"cell": {"a": 4.003, "c": 7.788}, "sites": [["Rb", "1a", 0, 0, 0], ["Li", "2h", 0.5, 0.5, 0.2338], ["Pb", "1b", 0, 0, 0.5], ["F", "1c", 0.5, 0.5, 0], ["F", "4i", 0, 0.5, 0.3001]], "relaxed_in": "r²SCAN", "starting_structure": "a calculated one from the Alexandria database"}, "ground_state": {"method": "r²SCAN", "program": "dft", "energy_above_hull_meV_per_atom": 18, "magnetic_order": "none"}, "notes_on_the_results": {"notes": ["The valence band comes within 0.02 eV of its top at R too.", "Holes, whose edge lies at X: 2.93 mₑ in the ab plane and 87 along c, with a harmonic mean of 4.32. Their band comes within 0.02 eV of that edge at R, where the gap counts as direct. Their density-of-states mass, with all bands and valleys, is 10.2 mₑ. At the edge's own wavevector, the next band lies 1.80 eV lower. Among the states within 0.1 eV of the edge, that vertical distance falls to about 1.28 eV."], "on_the_method": {"known_error": "We have no test on bands as narrow as its holes', whose masses depend strongly on the functional, and whose real carriers often hop as small polarons."}}, "run_times": {"this_property": ["r²SCAN single point with band energies, 2 runs (9 atoms, 64 k-points): 10 s (bands at 54 k-points) and 16 s (bands at 196 k-points) on 4 vCPUs (Intel Xeon).", "r²SCAN single point with band energies, 3 runs (9 atoms, 64 k-points): from 4 s (bands at 230 k-points) to 5 s (bands at 320 k-points) on 16 vCPUs (AMD EPYC), summing to 13 s.", "BoltzTraP2, band interpolation and Boltzmann transport (9 atoms, 2 bands, 460 irreducible k-points): 4 s on 4 vCPUs (AMD EPYC).", "Together these used 5.5 vCPU-minutes."]}}